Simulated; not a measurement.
{"series": "Ag adatoms on Ag(111), under strain", "what_changes": "the biaxial strain", "about": "These values are gathered from the members' own records, and the series may have further members that aren't given here. A pair of members is compared in the methods that have both. The methods disagree on it if two put it in opposite orders, each by more than any stated margin, and it's otherwise too close to tell if one is within that margin. Signs are counted likewise. A percentage is null where the mean size is within the margin. Agreement between methods doesn't show that they're right.", "quantities": [{"quantity": "barrier for hopping, in the easiest direction, in eV", "methods_and_checks": [{"for": ["3% of biaxial compression", "1.5% of biaxial compression", "1.5% of biaxial tension", "3% of biaxial tension"], "about": "Plane-wave PAW in the DFT code. Sites and paths were searched on a learned potential that was corrected to each member's first method, and were converged in every semilocal one, while any hybrid's values are single points. A barrier for hopping is the highest saddle on the lowest route that was found from the adatom's lowest site to a copy of it, less that site's energy. On flat faces, mostly of metals, r²SCAN+rVV10's barriers have a median error of 26% against 87 measurements, which misses our mark of 20%. No strained, capped, alloyed or partly covered metal was among them."}, {"for": ["no strain"], "about": "Plane-wave PAW in the DFT code. Sites and paths were searched on a learned potential that was corrected to each member's first method, and were converged in every semilocal one, while any hybrid's values are single points. A barrier for hopping is the highest saddle on the lowest route that was found from the adatom's lowest site to a copy of it, less that site's energy. On flat faces, mostly of metals, r²SCAN+rVV10's barriers have a median error of 26% against 87 measurements, which misses our mark of 20%."}], "members": [{"member": "3% of biaxial compression", "r²SCAN+rVV10": 0.043, "PBEsol": 0.048, "RPBE": 0.039}, {"member": "1.5% of biaxial compression", "r²SCAN+rVV10": 0.054, "PBEsol": 0.06, "RPBE": 0.047}, {"member": "no strain", "r²SCAN+rVV10": 0.061, "PBEsol": 0.068, "RPBE": 0.053}, {"member": "1.5% of biaxial tension", "r²SCAN+rVV10": 0.066, "PBEsol": 0.072, "RPBE": 0.057}, {"member": "3% of biaxial tension", "r²SCAN+rVV10": 0.067, "PBEsol": 0.074, "RPBE": 0.06}], "agreement": {"margin": 0.02, "all methods": {"on_each_member's_sign": {"agree": 5, "disagree": 0}, "on_each_pair's_order": {"agree": 1, "disagree": 0, "too_close_to_tell": 9}}, "PBEsol against r²SCAN+rVV10": {"on_each_member's_sign": {"agree": 5, "disagree": 0}, "on_each_pair's_order": {"agree": 2, "disagree": 0, "too_close_to_tell": 8}, "mean_difference": 0.0062, "mean_absolute_difference_as_percent_of_the_mean_size": 10.7, "mean_absolute_difference_in_changes_between_members_as_percent_of_their_mean_size": null}, "RPBE against r²SCAN+rVV10": {"on_each_member's_sign": {"agree": 5, "disagree": 0}, "on_each_pair's_order": {"agree": 1, "disagree": 0, "too_close_to_tell": 9}, "mean_difference": -0.007, "mean_absolute_difference_as_percent_of_the_mean_size": 12.0, "mean_absolute_difference_in_changes_between_members_as_percent_of_their_mean_size": null}}}, {"quantity": "adsorption energy, in eV", "methods_and_checks": ["Plane-wave PAW in the DFT code. Sites and paths were searched on a learned potential that was corrected to each member's first method, and were converged in every semilocal one, while any hybrid's values are single points. An adsorption energy is from the clean slab and the free atom, and is negative where the atom binds. Against 26 measured adsorption energies of metal atoms, nearly all on metals, r²SCAN+rVV10's median error is 26% (0.53 eV; always guessing the measured median gives 15%), and it binds too strongly in 21. That misses our mark of 10%."], "members": [{"member": "3% of biaxial compression", "r²SCAN+rVV10": -2.26, "PBEsol": -2.198, "RPBE": -1.426}, {"member": "1.5% of biaxial compression", "r²SCAN+rVV10": -2.326, "PBEsol": -2.299, "RPBE": -1.479}, {"member": "no strain", "r²SCAN+rVV10": -2.398, "PBEsol": -2.339, "RPBE": -1.54}, {"member": "1.5% of biaxial tension", "r²SCAN+rVV10": -2.418, "PBEsol": -2.326, "RPBE": -1.559}, {"member": "3% of biaxial tension", "r²SCAN+rVV10": -2.413, "PBEsol": -2.314, "RPBE": -1.568}], "agreement": {"margin": 0.02, "all methods": {"on_each_member's_sign": {"agree": 5, "disagree": 0}, "on_each_pair's_order": {"agree": 6, "disagree": 1, "too_close_to_tell": 3}}, "PBEsol against r²SCAN+rVV10": {"on_each_member's_sign": {"agree": 5, "disagree": 0}, "on_each_pair's_order": {"agree": 6, "disagree": 0, "too_close_to_tell": 4}, "mean_difference": 0.0678, "mean_absolute_difference_as_percent_of_the_mean_size": 2.9, "mean_absolute_difference_in_changes_between_members_as_percent_of_their_mean_size": 43.9}, "RPBE against r²SCAN+rVV10": {"on_each_member's_sign": {"agree": 5, "disagree": 0}, "on_each_pair's_order": {"agree": 7, "disagree": 0, "too_close_to_tell": 3}, "mean_difference": 0.849, "mean_absolute_difference_as_percent_of_the_mean_size": 35.9, "mean_absolute_difference_in_changes_between_members_as_percent_of_their_mean_size": 15.6}}}]}